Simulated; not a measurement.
{"formula": "Rb3LiOsO4", "space_group": "C2/c", "property": "electric field gradients and quadrupole couplings", "method": {"name": "r²SCAN", "program": "dft", "known_error": "These runs use the DFT code's usual PAW data, as the ground state did."}, "notes": ["The gradients are for atoms at rest. Vzz is the tensor's principal value of largest size. A coupling is the size of eQVzz/h, for the isotope's tabulated quadrupole moment Q (Stone, IAEA, INDC(NDS)-0833, 2021). A site's number counts its element's sites in the structure's order.", "Spin–orbit coupling is left out, which can move the gradients at and beside Os. In our tests it moved some heavy elements' by next to nothing, and Bi's in Bi₂Se₃ by over half.", "We haven't compared a gradient at Os with measurement, so the known error doesn't cover it.", "The gradients are those of the magnetic state, whose order, uneven filling of the orbitals or slight distortion can give a site a gradient or an asymmetry that the structure's symmetry forbids. Where it makes a site's atoms differ, the largest is given. An NQR line leaves out the hyperfine field of that order, which would split it.", "The gradient at Os depends on how its open d shell is filled, which spin–orbit coupling, left out here, can change. In our tests on four salts of Fe with nearly degenerate d orbitals, the splittings were mostly 1.6 to 3 times too large.", "The remaining notes are on the crystal's structure and ground state.", "With spin–orbit coupling a gap in r²SCAN is usually too narrow, so it needn't be nearer the real one than the gap without.", "The magnetic orders were compared without spin–orbit coupling, which is strong on Os, and can change which is lowest.", "r²SCAN can choose the wrong magnetic order, or give one to a crystal that really has none."], "caution": "Some of these results are doubtful; see the notes after them.", "values": {"sites": {"Rb1": {"Vzz_1e21_V_per_m2": -3.94, "asymmetry": 0.79, "isotope": "87Rb", "quadrupole_coupling_size_MHz": 12.7, "highest_NQR_line_MHz": 6.98}, "Rb2": {"Vzz_1e21_V_per_m2": 4.42, "asymmetry": 0.37, "isotope": "87Rb", "quadrupole_coupling_size_MHz": 14.3, "highest_NQR_line_MHz": 7.3}, "Li": {"Vzz_1e21_V_per_m2": -0.097, "asymmetry": 0.67, "isotope": "7Li", "quadrupole_coupling_size_MHz": 0.094, "highest_NQR_line_MHz": 0.05}, "Os": {"Vzz_1e21_V_per_m2": 27.9, "asymmetry": 0.3, "Vzz_axis": "at 88° to its shortest bond (to O)", "isotope": "189Os", "quadrupole_coupling_size_MHz": 581, "highest_NQR_line_MHz": 295}, "O1": {"Vzz_1e21_V_per_m2": -1.48, "asymmetry": 0.75, "isotope": "17O", "quadrupole_coupling_size_MHz": 0.915, "highest_NQR_line_MHz": 0.252}, "O2": {"Vzz_1e21_V_per_m2": -1.61, "asymmetry": 0.85, "isotope": "17O", "quadrupole_coupling_size_MHz": 0.996, "highest_NQR_line_MHz": 0.27}}}, "structure": {"cell": {"a": 10.862, "b": 10.182, "c": 6.145, "beta": 105.6}, "sites": [["Rb", "4e", 0, 0.0941, 0.25], ["Rb", "8f", 0.1567, 0.4116, 0.4715], ["Li", "4e", 0, 0.7657, 0.25], ["Os", "4c", 0.25, 0.25, 0], ["O", "8f", 0.0929, 0.3207, 0.0231], ["O", "8f", 0.1575, 0.1466, 0.7528]], "relaxed_in": "r²SCAN", "starting_structure": "a guess, made by putting other elements into another crystal's structure, and relaxing or resizing it with learned potentials"}, "ground_state": {"method": "r²SCAN", "program": "dft", "energy_above_hull_meV_per_atom": 0, "magnetic_order": "antiferromagnetic"}, "notes_on_the_results": {"notes": ["By Löwdin's projections in the DFT code, Os's d orbitals hold 6.07 electrons, and dxy + dx²−y² − (dxz + dyz)/2 − dz² is −1.22, with z along the axis of Vzz. These counts move charge from anions to cations, so they compare only between sites with like neighbours, and to about 0.03 electron. A positive imbalance makes Vzz more positive, but uneven p orbitals, which aren't counted, often outweigh it.", "Where the asymmetry is near 1, Vzz's sign and axis say little.", "The remaining notes are on the crystal's structure and ground state.", "The ground state's band edges weren't searched for again with spin–orbit coupling, so its gap with that may be too wide.", "Without a U, the gap in r²SCAN of a compound with moments on an open d shell can be several times too narrow."]}, "run_times": {"this_property": ["r²SCAN single point with electric field gradients (36 atoms, 60 k-points, spin-polarised): 56 s on 16 vCPUs (Intel Xeon).", "r²SCAN single point (36 atoms, 60 k-points, spin-polarised): 1.7 min on 16 vCPUs (Intel Xeon).", "Together these used 42 vCPU-minutes."]}}